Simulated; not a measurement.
{"material": "amorphous SiO₂/largely crystalline HfO₂ with an oxide layer of 50% Mg and 50% W, at 3.6×10¹⁴ cations/cm²", "family": "thinner and thicker dipole layers between amorphous silica and largely crystalline hafnia", "design": {"dopant": "Mg", "codopant": "W", "share": 50, "cations": 4}, "added_cations_1e14_per_cm2": {"Mg": 1.81, "W": 1.81}, "method": "Learned potentials made this structure. NEP89 quenched the two films, and PET-MAD relaxed them, and then, with every mass set to 25 u, melted the middle of the stack at 5000 K, held it at 3200 K for 4.5 ps, cooled it to 1400 K in 9 ps and then to 100 K, and relaxed it. r²SCAN at 500 eV (PAW, Γ point, dipole correction) then relaxed it for up to 12 steps, towards 0.12 eV/Å. Atoms tagged 0 stayed where the potentials put them, and those tagged 2 moved as one body. The undoped stacks' and crystalline oxides' values were calculated beforehand in the DFT code, with the same PAW files. A threshold shift is the vacuum step of a blank, which is the same stack with a layer of HfO₂, less this stack's. The blank's layer has as many cations as this one. What HSE06 adds to the blank is taken from a blank with eight. No cell was tested for whether bonds still join the silica to the hafnia.", "check_against_measurements": "At this dose the method failed its check. With La, Al and Y, mean shifts from the blank were 0.165 V off, where predicting no shift gives 0.166, though the three came out in the measured order. From the stack with no layer, which wasn't the check's zero, they were 0.05 V off. The measured values were interpolated or scaled from other doses, and the other elements and quantities are unchecked at this one. Measured with Mg alone, in other stacks: −0.2 V (Ritzenthaler et al., ICICDT 2015) and −0.5 V (Sato et al., VLSI Symposium 2008), both at unknown doses. No measured shift was compared for W.", "limits": "There is no silicon channel, gate metal or fixed charge, and the layer was put at the interface by hand. The potentials have no explicit long-range electrostatics. PET-MAD's energies favour large dipoles more than r²SCAN's do, so it probably exaggerates differences between layers. The slab's free faces can set its gap. The melt's height is fixed by an assumed volume for each oxide, which the added thickness mostly repeats.", "note": "This is one small glass. Its step scatters from glass to glass by 0.6 to 1.2 V, depending on the layer, so only the mean of many is a prediction. A state's shares are as the DFT code divides it among the atoms, and another division would give other shares.", "zero_of_the_shifts": "The blank only adds HfO₂ to HfO₂, which should shift nothing, yet its vacuum step lies 0.21 ± 0.05 V from that of the stack with no layer, for an unknown cause. So the zero of these shifts is unsure by about that much, and those from the blank were mostly more negative than the measured ones.", "threshold_shift_of_all_cells_V": {"mean": -0.209, "standard_error": 0.069, "cells": 128, "mean_from_the_stack_with_no_layer": 0.004}, "r2SCAN": {"vacuum_step_hafnia_less_silica_eV": -2.051, "slab_gap_eV": 3.409, "highest_filled_state_shares": {"Si": 0.04, "O": 0.95, "Hf": 0.0, "Mg": 0.01, "W": 0.0}, "lowest_empty_state_shares": {"Si": 0.0, "O": 0.39, "Hf": 0.05, "Mg": 0.01, "W": 0.55}, "threshold_shift_V": 0.395, "largest_force_left_eV_per_angstrom": 0.102, "dopants": {"Mg": {"effective_coordination_number": 3.93, "oxygen_bond_angstrom": 2.055, "share_of_its_oxygens_on_Si": 0.5, "share_of_its_oxygens_on_Hf": 0.25}, "W": {"effective_coordination_number": 4.24, "oxygen_bond_angstrom": 1.827, "share_of_its_oxygens_on_Si": 0.1, "share_of_its_oxygens_on_Hf": 0.6}}, "Si_O_Si_bridges": 46, "oxygens_on_one_Si": 4, "O_O_bonds": 0}, "structure_from_the_learned_potentials": {"cell_angstrom": [10.5, 10.5, 28.0], "elements": "Si O O Si O O Si O O O O O O O O O O O Si Si O Si O O O O Si Si O O Si O O Si Si O Si O Si Si O O O O Si Si O O O O O O O Si Si O O O Si Si Si O O Si O O O Si O O O Si O O O O Hf O O O O Hf O O O O Hf O O O O O O Hf O Hf O O Hf O O O O Hf Hf Hf Hf Hf O Hf Hf Hf Hf O Hf Hf Hf O Hf O O O O Hf O Hf O O O O O O O O O O Hf O O Hf O Hf O O Mg W O O O O W O O O Mg O", "tags": "001001101000110110010000100110111011001001111000011011011100100101110101111211211112112222121222212212221121211121221122111221112212122211222112111111111111", "positions_angstrom": [[9.808, 4.388, 6.062], [6.827, 3.411, 7.856], [9.504, 6.675, 12.265], [0.954, 9.727, 6.509], [6.502, 7.398, 5.514], [4.852, 6.721, 9.964], [2.95, 4.463, 9.136], [2.878, 5.903, 8.418], [8.565, 7.549, 9.86], [0.759, 0.532, 5.524], [5.803, 4.938, 6.065], [9.678, 7.114, 7.517], [5.165, 5.506, 12.259], [4.38, 0.874, 11.586], [9.866, 4.404, 7.677], [2.957, 8.307, 9.262], [9.736, 1.309, 11.988], [4.779, 7.23, 7.351], [6.358, 0.833, 6.498], [8.714, 0.292, 11.232], [8.28, 4.0, 5.668], [10.03, 7.358, 5.954], [0.396, 3.266, 5.569], [7.738, 0.859, 7.396], [6.296, 4.453, 10.148], [0.888, 8.255, 5.828], [6.811, 3.658, 6.259], [9.557, 7.87, 11.104], [2.372, 9.815, 11.299], [4.859, 0.7, 7.214], [0.107, 4.206, 9.129], [2.966, 7.209, 11.674], [5.86, 2.892, 12.182], [3.263, 0.778, 7.648], [5.812, 3.352, 9.078], [3.115, 4.81, 10.762], [3.914, 7.117, 8.694], [10.159, 9.804, 7.531], [5.847, 1.508, 11.324], [6.037, 6.415, 6.709], [4.265, 3.652, 8.675], [0.537, 3.67, 12.585], [5.93, 1.892, 9.747], [1.631, 3.663, 8.797], [4.059, 6.076, 11.232], [0.844, 1.93, 6.374], [7.196, 6.24, 7.867], [6.655, 10.052, 5.516], [10.175, 5.834, 5.388], [1.787, 1.821, 11.274], [0.211, 5.495, 10.035], [2.39, 1.992, 6.937], [0.643, 7.978, 10.762], [2.929, 0.767, 10.844], [7.415, 8.677, 5.911], [9.052, 9.273, 11.724], [10.083, 2.998, 10.124], [3.176, 0.874, 9.251], [9.21, 0.554, 8.043], [8.287, 7.394, 8.286], [0.289, 2.474, 11.505], [6.299, 2.237, 5.653], [8.869, 8.301, 5.266], [2.218, 8.341, 10.72], [10.222, 1.77, 7.574], [7.427, 6.885, 13.887], [7.147, 0.581, 11.602], [6.26, 4.387, 11.755], [7.6, 8.695, 7.553], [8.98, 0.364, 9.627], [2.43, 9.941, 7.177], [8.451, 5.846, 13.24], [4.373, 10.463, 17.162], [9.617, 0.17, 19.052], [4.474, 5.666, 16.956], [6.162, 9.03, 22.722], [6.038, 4.188, 17.28], [2.676, 5.442, 19.038], [2.664, 9.033, 22.724], [7.882, 0.424, 17.006], [1.313, 6.448, 13.686], [9.655, 9.871, 17.318], [9.722, 2.454, 15.07], [4.408, 6.627, 20.72], [4.103, 6.583, 14.385], [5.786, 8.324, 15.922], [4.406, 2.629, 22.296], [9.66, 6.591, 22.681], [0.91, 9.352, 20.911], [2.66, 3.778, 22.734], [7.19, 5.993, 16.873], [6.158, 1.336, 22.667], [6.143, 2.762, 18.784], [2.66, 10.467, 21.191], [0.902, 1.381, 20.711], [6.162, 10.468, 21.194], [4.406, 1.377, 20.711], [8.248, 8.441, 17.546], [9.661, 10.471, 21.197], [9.662, 9.035, 22.729], [9.668, 5.988, 18.902], [4.411, 9.35, 20.905], [7.91, 1.38, 20.715], [4.412, 7.883, 22.301], [0.904, 1.869, 18.514], [7.924, 1.767, 18.632], [0.908, 2.629, 22.301], [2.702, 4.163, 17.243], [6.155, 3.778, 22.724], [1.025, 6.754, 18.578], [7.798, 6.779, 18.561], [6.009, 6.512, 15.198], [7.913, 7.884, 22.302], [6.141, 5.419, 19.076], [6.158, 5.218, 21.2], [2.659, 5.219, 21.207], [4.445, 6.767, 18.67], [9.137, 4.843, 14.347], [0.911, 7.885, 22.306], [9.658, 1.339, 22.672], [1.57, 6.024, 16.791], [2.596, 0.245, 19.029], [7.791, 3.107, 16.908], [9.66, 5.221, 21.208], [7.914, 6.629, 20.719], [2.482, 9.554, 17.308], [9.632, 2.702, 18.87], [2.712, 2.77, 18.846], [7.911, 4.103, 20.914], [7.914, 9.352, 20.909], [6.174, 0.259, 19.068], [2.66, 6.59, 22.677], [7.248, 1.975, 14.282], [2.656, 1.336, 22.662], [0.909, 4.105, 20.919], [6.163, 6.588, 22.672], [6.323, 9.542, 17.352], [2.898, 8.007, 18.536], [4.406, 4.1, 20.909], [7.908, 2.632, 22.301], [9.658, 3.78, 22.733], [4.388, 1.55, 18.572], [4.391, 2.986, 16.981], [0.906, 6.632, 20.723], [0.807, 5.535, 11.862], [8.104, 3.201, 15.066], [0.92, 0.401, 16.953], [0.533, 8.471, 17.737], [1.059, 3.169, 16.946], [6.004, 8.025, 18.697], [2.433, 6.464, 15.034], [2.461, 4.538, 15.126], [6.43, 4.416, 15.166], [7.709, 4.777, 12.281], [0.639, 3.719, 14.632], [2.421, 8.222, 15.707]]}, "structure_after_r2SCAN": {"cell_angstrom": [10.5, 10.5, 28.0], "elements": "Si O O Si O O Si O O O O O O O O O O O Si Si O Si O O O O Si Si O O Si O O Si Si O Si O Si Si O O O O Si Si O O O O O O O Si Si O O O Si Si Si O O Si O O O Si O O O Si O O O O Hf O O O O Hf O O O O Hf O O O O O O Hf O Hf O O Hf O O O O Hf Hf Hf Hf Hf O Hf Hf Hf Hf O Hf Hf Hf O Hf O O O O Hf O Hf O O O O O O O O O O Hf O O Hf O Hf O O Mg W O O O O W O O O Mg O", "tags": "001001101000110110010000100110111011001001111000011011011100100101110101111211211112112222121222212212221121211121221122111221112212122211222112111111111111", "positions_angstrom": [[9.808, 4.388, 6.062], [6.827, 3.411, 7.856], [9.46, 6.737, 12.229], [0.954, 9.727, 6.509], [6.502, 7.398, 5.514], [4.829, 6.738, 9.982], [2.945, 4.458, 9.126], [2.878, 5.903, 8.418], [8.529, 7.582, 9.858], [0.759, 0.532, 5.524], [5.803, 4.938, 6.065], [9.678, 7.114, 7.517], [5.112, 5.537, 12.272], [4.369, 0.889, 11.589], [9.866, 4.404, 7.677], [2.945, 8.312, 9.241], [9.73, 1.348, 12.002], [4.779, 7.23, 7.351], [6.358, 0.833, 6.498], [8.704, 0.346, 11.236], [8.28, 4.0, 5.668], [10.03, 7.358, 5.954], [0.396, 3.266, 5.569], [7.738, 0.859, 7.396], [6.295, 4.479, 10.156], [0.888, 8.255, 5.828], [6.811, 3.658, 6.259], [9.523, 7.937, 11.083], [2.385, 9.811, 11.296], [4.859, 0.7, 7.214], [0.111, 4.226, 9.128], [2.864, 7.173, 11.628], [5.805, 2.935, 12.174], [3.263, 0.778, 7.648], [5.814, 3.373, 9.081], [3.127, 4.777, 10.748], [3.914, 7.117, 8.694], [10.159, 9.804, 7.531], [5.828, 1.546, 11.328], [6.037, 6.415, 6.709], [4.265, 3.652, 8.675], [0.537, 3.71, 12.608], [5.925, 1.916, 9.754], [1.624, 3.667, 8.784], [4.01, 6.075, 11.223], [0.844, 1.93, 6.374], [7.196, 6.24, 7.867], [6.655, 10.052, 5.516], [10.175, 5.834, 5.388], [1.78, 1.828, 11.286], [0.226, 5.522, 10.029], [2.39, 1.992, 6.937], [0.592, 8.059, 10.695], [2.92, 0.773, 10.845], [7.415, 8.677, 5.911], [9.019, 9.324, 11.733], [10.093, 3.033, 10.144], [3.166, 0.877, 9.254], [9.21, 0.554, 8.043], [8.287, 7.394, 8.286], [0.295, 2.508, 11.526], [6.299, 2.237, 5.653], [8.869, 8.301, 5.266], [2.181, 8.354, 10.68], [10.222, 1.77, 7.574], [7.356, 7.039, 13.82], [7.144, 0.644, 11.621], [6.215, 4.43, 11.763], [7.6, 8.695, 7.553], [8.98, 0.388, 9.634], [2.43, 9.941, 7.177], [8.39, 5.971, 13.229], [4.271, 10.66, 17.157], [9.519, 0.384, 19.018], [4.376, 5.875, 16.929], [6.052, 9.26, 22.701], [5.95, 4.392, 17.258], [2.575, 5.659, 19.023], [2.554, 9.263, 22.703], [7.78, 0.626, 16.983], [1.222, 6.615, 13.683], [9.55, 10.081, 17.278], [9.629, 2.644, 15.056], [4.298, 6.858, 20.699], [4.023, 6.776, 14.352], [5.756, 8.528, 15.868], [4.296, 2.86, 22.275], [9.55, 6.822, 22.66], [0.8, 9.582, 20.89], [2.55, 4.008, 22.713], [7.092, 6.2, 16.848], [6.048, 1.567, 22.646], [6.05, 2.978, 18.776], [2.55, 10.697, 21.17], [0.792, 1.612, 20.69], [6.052, 10.698, 21.173], [4.296, 1.607, 20.69], [8.156, 8.657, 17.567], [9.551, 10.702, 21.176], [9.552, 9.265, 22.708], [9.561, 6.207, 18.89], [4.301, 9.58, 20.884], [7.8, 1.611, 20.694], [4.302, 8.114, 22.28], [0.81, 2.058, 18.49], [7.83, 1.973, 18.608], [0.798, 2.86, 22.28], [2.62, 4.364, 17.244], [6.045, 4.009, 22.703], [0.914, 6.967, 18.544], [7.69, 6.988, 18.534], [5.934, 6.72, 15.145], [7.803, 8.114, 22.28], [6.03, 5.631, 19.052], [6.048, 5.448, 21.179], [2.549, 5.449, 21.186], [4.334, 6.972, 18.649], [9.097, 5.038, 14.367], [0.801, 8.116, 22.285], [9.548, 1.569, 22.651], [1.458, 6.211, 16.771], [2.48, 0.46, 19.004], [7.687, 3.295, 16.89], [9.55, 5.452, 21.186], [7.804, 6.86, 20.698], [2.375, 9.754, 17.28], [9.541, 2.913, 18.826], [2.615, 2.983, 18.838], [7.801, 4.334, 20.893], [7.804, 9.583, 20.888], [6.076, 0.473, 19.047], [2.55, 6.821, 22.656], [7.177, 2.143, 14.272], [2.546, 1.567, 22.641], [0.799, 4.335, 20.898], [6.053, 6.818, 22.651], [6.226, 9.745, 17.328], [2.796, 8.216, 18.51], [4.296, 4.331, 20.888], [7.798, 2.862, 22.28], [9.548, 4.011, 22.712], [4.296, 1.76, 18.549], [4.306, 3.185, 16.974], [0.796, 6.863, 20.702], [0.757, 5.58, 11.873], [8.02, 3.39, 15.049], [0.82, 0.602, 16.924], [0.43, 8.693, 17.739], [1.0, 3.346, 16.903], [5.884, 8.234, 18.663], [2.356, 6.645, 15.016], [2.42, 4.728, 15.127], [6.365, 4.611, 15.138], [7.647, 4.83, 12.343], [0.618, 3.837, 14.676], [2.345, 8.39, 15.702]]}, "run_times": ["melt and quench of 2 cells with the learned potential PET-MAD, 64 runs (156 atoms): 2,168 to 6,032 s each on 4 vCPUs (AMD EPYC, Intel Xeon).", "r²SCAN relaxation, 128 runs (156 atoms): 76 to 901 s each on 16 vCPUs (AMD EPYC, Intel Xeon).", "HSE06 single point, 4 runs (156 atoms): 387 to 695 s each on 16 vCPUs (AMD EPYC)."]}